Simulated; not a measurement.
{"formula": "ScHfZn4", "space_group": "F-43m", "property": "magnetic ground state among collinear orders", "method": {"name": "r²SCAN", "program": "dft", "known_error": "On metals with no moment on V to Ni or in an f shell in our tests, it told rightly whether a magnet has a net moment or is an antiferromagnet in 4 of 7, gave moments to 7 of 18 that have no magnetic order, and made weak magnets' moments several times too large. Its competing phases and elements may have used any of our builds. Put on one zero, their energies agreed within 0.13 meV per atom in nine of ten, but about one magnetic run in fifty ended in another state."}, "notes": ["The moments are spins alone, and a site's is that within a sphere whose radius is about 0.4 of its atom's shortest bond.", "The values with spin–orbit coupling rest on a further run, with no atom moved and the spins started along c. All the others leave it out.", "The polarisation is averaged over about 0.1 eV.", "r²SCAN can give a metal moments that are too large, or that the real one lacks, and can choose the wrong order."], "caution": "Some of these results are doubtful; see the notes after them.", "structure": {"cell": {"a": 7.318}, "sites": [["Sc", "4a", 0, 0, 0], ["Hf", "4c", 0.25, 0.25, 0.25], ["Zn", "16e", 0.6247, 0.6247, 0.6247]], "relaxed_in": "r²SCAN", "starting_structure": "a calculated one from the Alexandria database"}, "values": {"magnetic_order": "ferromagnetic", "kind_of_order_is_decided_in_this_method": true, "net_moment_μB_per_formula_unit": 1.78, "magnetisation_T": 0.21, "site_moments_μB": {"Sc": 0.51, "Hf": 0.52}, "spin_polarisation_at_fermi_level_percent": 38, "with_spin_orbit": {"sizes_of_spin_moments_μB": {"Sc": 0.51, "Hf": 0.52}, "net_spin_moment_μB_per_formula_unit": 1.76}, "without_it_on_the_same_k_points": {"sizes_of_spin_moments_μB": {"Sc": 0.52, "Hf": 0.53}, "net_spin_moment_μB_per_formula_unit": 1.77}, "list_of_orders": [{"order": "parallel spins", "energy_meV_per_magnetic_atom": 0}, {"order": "spins opposed in 1/4 of the Hf–Sc pairs at 3.17 Å, half of the Sc–Sc pairs at 5.17 Å and 7/12 of the Hf–Sc pairs at 6.07 Å (0.4 μB on Sc)", "energy_meV_per_magnetic_atom": 22}, {"order": "spins opposed in 1/4 of the Hf–Sc pairs at 3.17 Å, half of the Sc–Sc pairs at 5.17 Å and 3/4 of the Hf–Sc pairs at 6.07 Å (0.4 μB on Sc)", "energy_meV_per_magnetic_atom": 28}]}, "ground_state": {"method": "r²SCAN", "program": "dft", "energy_above_hull_meV_per_atom": 41}, "notes_on_the_results": {"notes": ["By their coarse meshes of k-points, the list's energies can be several meV off.", "This is the lowest state found from nine collinear starts. The list's distances and energies, per Sc or Hf atom, are from rougher runs with fewer k-points, on the structure relaxed from parallel spins. With the full k-points, and relaxed only where that promised a gain, the best other state of short period (spins opposed in 1/4 of the Hf–Sc pairs at 3.17 Å, half of Sc–Sc at 5.17 Å and 3/4 of Hf–Sc at 6.07 Å) lies 25 meV per Sc or Hf atom higher. An order that turns over less often, as with two layers up and two down, or unevenly, as with one spin in four, lies closer to parallel spins, at +22 meV per Sc or Hf atom in the rougher runs, but isn't counted as the best other state. The list leaves out further states, from +30 up."]}}